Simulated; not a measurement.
{"formula": "Sn3As4", "space_group": "P-43m", "property": "Raman spectrum", "method": {"name": "harmonic modes at Γ, from force constants by displacements in r²SCAN+rVV10, and Born charges and Raman tensors by perturbation theory in r²SCAN, with Placzek's formula for a powder's areas at 532 nm and 300 K, off resonance", "program": "The DFT code, with our own scripts for the modes, their symmetries and their areas", "known_error": "In our tests on 40 insulators, half of 110 measured Raman lines were met within 1.4%, and nine in ten within 7%; the line of largest area was the one that is measured strongest in 8 of 10 crystals (whose spectra we took from memory), and no efficiency was set against a measured one."}, "notes": ["Strongest means of largest area. Widths aren't calculated, and a narrow line may stand taller.", "Only a few kinds of bond are examined in naming a mode's motion, so it may also stretch others.", "Stability away from Γ wasn't calculated.", "The values leave out spin–orbit coupling."], "caution": "Some of these results are doubtful; see the notes after them.", "structure": {"cell": {"a": 5.777}, "sites": [["Sn", "3c", 0, 0.5, 0.5], ["As", "4e", 0.2141, 0.2141, 0.2141]], "relaxed_in": "r²SCAN+rVV10", "starting_structure": "a calculated one from the Materials Project"}, "values": {"lines_allowed_by_symmetry": 5, "strongest_line_cm-1": 168, "strongest_line_percent_of_area": 44, "strongest_line_efficiency_1e-9_per_cm_per_sr": 76000, "total_efficiency_1e-9_per_cm_per_sr": 170000, "lines": [{"frequency_cm-1": 91, "symmetry": "T2", "area_percent_of_strongest": 65, "kinetic_energy_and_motion": "As 54%, Sn 46%"}, {"frequency_cm-1": 168, "symmetry": "A1", "area_percent_of_strongest": 100, "kinetic_energy_and_motion": "As 100%"}, {"frequency_cm-1": 183, "symmetry": "T2", "area_percent_of_strongest": 52, "kinetic_energy_and_motion": "As 54%, Sn 46%; stretches Sn–As"}, {"frequency_cm-1": 192, "symmetry": "E", "area_percent_of_strongest": "<1", "kinetic_energy_and_motion": "As 100%"}, {"frequency_cm-1": 227, "symmetry": "T2", "area_percent_of_strongest": 9, "kinetic_energy_and_motion": "Sn 53%, As 47%; stretches Sn–As"}], "optical_modes_by_where_symmetry_allows_them": {"Raman": "A1 + E", "Raman and infrared": "3T2", "neither Raman nor infrared": "2T1"}, "mean_electronic_permittivity": 15.15}, "ground_state": {"method": "r²SCAN+rVV10", "program": "dft", "energy_above_hull_meV_per_atom": 14, "magnetic_order": "none"}, "notes_on_the_results": {"notes": ["The line at 91 cm⁻¹ is 65% as strong as the strongest, so the calculation's error could make them change places.", "In the vibration at 168 cm⁻¹, with the largest move of an atom taken as 0.1 Å, the first-order changes of length include +0.05 Å for Sn–As (2.64 Å long).", "With a least direct gap of only 0.95 eV in r²SCAN+rVV10, the Raman strengths are rough, and in our test a gap of 1.2 eV gave ZnO the wrong strongest line. They grow fast as a gap narrows, so any error in the gap shows in them, and a laser of 2.33 eV that is near the real gap, or above it, gives other strengths, by resonance.", "Polar modes are given at their transverse frequencies, with only the Raman area that is scattered within about 15 cm⁻¹ of those. Their longitudinal and oblique waves scatter at other frequencies, up to 237 cm⁻¹, and are left out of the lines, the total and the shares.", "The remaining notes are on the crystal's structure and ground state.", "At its size, the gap in r²SCAN+rVV10 is typically 20 to 40% too narrow, by our tests, and can be under half the real one."]}, "run_times": {"this_property": ["r²SCAN+rVV10 finite-difference Γ-point phonons with their ground state (7 atoms, 108 k-points): 14 s on 16 vCPUs (AMD EPYC).", "r²SCAN DFPT permittivity and Born charges with their ground state (7 atoms, 108 k-points, 500-point k-mesh for the density and further k-points of its own for the field's response): 80 s on 4 vCPUs (AMD EPYC).", "r²SCAN DFPT Raman tensors and χ⁽²⁾ with their ground state (7 atoms, 4×4×4 k-mesh, 9×9×9 k-mesh for the density and further k-points of its own for the field's response): 2.8 min on 16 vCPUs (Intel Xeon).", "Together these used 54 vCPU-minutes."]}}